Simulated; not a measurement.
{"formula": "KBaHg6", "space_group": "P-6m2", "property": "plasma frequency and Fermi velocity", "method": {"name": "r²SCAN", "program": "The DFT code and BoltzTraP2 26.3.1", "known_error": "In our tests on 28 metals, its plasma frequencies missed the measured ones by 13% in the median and were mostly too high, most of all in the magnets Fe and FeSn, at 1.7 and 2.6 times the measured."}, "notes": ["BoltzTraP2 interpolated the bands from 481 irreducible k-points. The sums over the Fermi surface are at 300 K, without spin–orbit coupling. The plasma frequency is Drude's, unscreened. All electrons are taken to have one mean free path λ, which isn't calculated. Correlations that make electrons heavier are left out."], "values": {"plasma_frequency_eV": 3.72, "rms_fermi_velocity_1e5_m_per_s": 5.59, "resistivity_times_mean_free_path_1e-16_ohm_m2": 21.1, "lowest_plasma_frequency_eV": 3.52, "highest_plasma_frequency_eV": 4.1, "resistivity_times_mean_free_path_along_best_axis_1e-16_ohm_m2": 18.1, "resistivity_times_mean_free_path_along_worst_axis_1e-16_ohm_m2": 23.0}, "structure": {"cell": {"a": 7.228, "c": 5.311}, "sites": [["K", "1a", 0, 0, 0], ["Ba", "1d", "1/3", "2/3", 0.5], ["Hg", "3j", 0.5182, 0.4818, 0], ["Hg", "3k", 0.8183, 0.1817, 0.5]], "relaxed_in": "r²SCAN", "starting_structure": "a calculated one from the Open Quantum Materials Database"}, "ground_state": {"method": "r²SCAN", "program": "dft", "energy_above_hull_meV_per_atom": 17, "magnetic_order": "none"}, "notes_on_the_results": {"notes": ["The plasma frequency is 3.52 eV in the ab plane and 4.10 along c, with a root mean square of 3.72. On their own k-mesh, these sums have 0.51 states per eV and atom at the Fermi level.", "The resistivity times λ is 23.0 × 10⁻¹⁶ Ω m² in the ab plane and 18.1 along c, with a harmonic mean of 21.1."]}, "run_times": {"this_property": ["r²SCAN single point with band energies, 2 runs (8 atoms, 288 k-points): 35 s (bands at 40 k-points) and 36 s (bands at 84 k-points) on 4 vCPUs (Intel Xeon).", "r²SCAN single point with band energies, 5 runs (8 atoms, 288 k-points): from 18 s (bands at 189 k-points) to 53 s (bands at 320 k-points) on 16 vCPUs (Intel Xeon), summing to 2.7 min.", "BoltzTraP2, band interpolation and Boltzmann transport, 4 runs (8 atoms, 6 bands): from 3 s (40 irreducible k-points) to 6 s (481 irreducible k-points) on 4 vCPUs (AMD EPYC), summing to 16 s.", "Together these used 48 vCPU-minutes."]}}